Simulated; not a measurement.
{"material": "amorphous SiO₂/largely crystalline HfO₂ with an oxide layer of 50% B and 50% Ca, at 10.9×10¹⁴ cations/cm²", "family": "thinner and thicker dipole layers between amorphous silica and largely crystalline hafnia", "design": {"dopant": "B", "codopant": "Ca", "share": 50, "cations": 12}, "added_cations_1e14_per_cm2": {"B": 5.44, "Ca": 5.44}, "method": "Learned potentials made this structure. NEP89 quenched the two films, and PET-MAD relaxed them, and then, with every mass set to 25 u, melted the middle of the stack at 5000 K, held it at 3200 K for 4.5 ps, cooled it to 1400 K in 9 ps and then to 100 K, and relaxed it. r²SCAN at 500 eV (PAW, Γ point, dipole correction) then relaxed it for up to 12 steps, towards 0.12 eV/Å. Atoms tagged 0 stayed where the potentials put them, and those tagged 2 moved as one body. The undoped stacks' and crystalline oxides' values were calculated beforehand in the DFT code, with the same PAW files. A threshold shift is the vacuum step of a blank, which is the same stack with a layer of HfO₂, less this stack's. The blank's layer has as many cations as this one. What HSE06 adds to the blank is taken from a blank with eight. No cell was tested for whether bonds still join the silica to the hafnia.", "check_against_measurements": "At this dose the method failed its check. With La, Al and Y, mean shifts from the blank were 0.37 V off, where predicting no shift gives 0.29, though the three came out in the measured order. From the stack with no layer, which wasn't the check's zero, they were 0.20 V off. The measured values were interpolated or scaled from other doses, and the other elements and quantities are unchecked at this one. No measured shift was compared for B. No measured shift was compared for Ca.", "limits": "There is no silicon channel, gate metal or fixed charge, and the layer was put at the interface by hand. The potentials have no explicit long-range electrostatics. PET-MAD's energies favour large dipoles more than r²SCAN's do, so it probably exaggerates differences between layers. The slab's free faces can set its gap. The melt's height is fixed by an assumed volume for each oxide, which the added thickness mostly repeats.", "note": "This is one small glass. Its step scatters from glass to glass by 0.6 to 1.2 V, depending on the layer, so only the mean of many is a prediction. A state's shares are as the DFT code divides it among the atoms, and another division would give other shares.", "zero_of_the_shifts": "The blank only adds HfO₂ to HfO₂, which should shift nothing, yet its vacuum step lies 0.41 ± 0.05 V from that of the stack with no layer, for an unknown cause. So the zero of these shifts is unsure by about that much, and those from the blank were mostly more negative than the measured ones.", "threshold_shift_of_all_cells_V": {"mean": -0.853, "standard_error": 0.074, "cells": 128, "mean_from_the_stack_with_no_layer": -0.443}, "r2SCAN": {"vacuum_step_hafnia_less_silica_eV": 0.485, "slab_gap_eV": 3.56, "highest_filled_state_shares": {"O": 0.94, "Si": 0.0, "Hf": 0.04, "Ca": 0.01, "B": 0.0}, "lowest_empty_state_shares": {"O": 0.7, "Si": 0.28, "Hf": 0.0, "Ca": 0.02, "B": 0.0}, "threshold_shift_V": -3.031, "largest_force_left_eV_per_angstrom": 0.094, "dopants": {"B": {"effective_coordination_number": 2.97, "oxygen_bond_angstrom": 1.377, "share_of_its_oxygens_on_Si": 0.25, "share_of_its_oxygens_on_Hf": 0.5}, "Ca": {"effective_coordination_number": 5.19, "oxygen_bond_angstrom": 2.394, "share_of_its_oxygens_on_Si": 0.33, "share_of_its_oxygens_on_Hf": 0.71}}, "Si_O_Si_bridges": 42, "oxygens_on_one_Si": 11, "O_O_bonds": 0}, "structure_from_the_learned_potentials": {"cell_angstrom": [10.5, 10.5, 30.0], "elements": "O O Si O O O O Si Si O O Si O O O Si O O Si Si Si O O Si O O O Si O O Si Si O O O O O Si Si O O O Si Si O O Si O O Si O O O O O O O O O Si O Si Si O O O O Si Si O O Si Hf O O O Hf Hf O O O Hf O Hf O Hf Hf O O Hf Hf O O O O Hf O O O O Hf Hf O Hf Hf O O O O O O O O O Hf Hf Hf Hf O O O O O Hf O O Hf O O O O Hf O O O Hf Hf O O O Hf O O O Ca B Ca O O O O B Ca Ca O O O Ca B O B O B O O O O O B Ca O", "tags": "100010111010110001101101111100110011101101010001000101011110010100001000112212121111212222222122211212122112112211121222122111111112122211221221111111111111111111111111111", "positions_angstrom": [[9.912, 3.333, 9.606], [0.514, 7.755, 8.166], [7.578, 5.099, 6.204], [5.448, 2.96, 7.558], [7.822, 10.015, 10.58], [6.96, 9.418, 5.987], [8.466, 0.024, 13.131], [9.107, 4.586, 10.289], [2.609, 0.543, 9.589], [1.35, 4.02, 5.62], [5.631, 4.951, 16.859], [0.034, 3.964, 6.604], [1.299, 1.453, 9.8], [10.361, 9.485, 11.311], [3.249, 5.728, 5.85], [6.077, 6.374, 8.458], [7.47, 6.648, 5.63], [9.68, 6.0, 9.716], [10.2, 1.783, 9.89], [3.808, 7.034, 6.614], [6.284, 3.464, 10.604], [6.099, 3.782, 12.19], [5.039, 7.69, 5.785], [5.568, 8.786, 16.513], [1.889, 7.909, 11.85], [7.517, 4.361, 10.067], [6.781, 1.939, 10.452], [5.088, 6.71, 11.46], [6.71, 7.757, 7.891], [0.316, 5.029, 7.796], [6.643, 0.416, 9.934], [4.443, 9.843, 11.812], [4.504, 6.445, 7.988], [2.979, 3.756, 7.691], [1.364, 10.089, 13.406], [2.783, 10.254, 11.144], [9.319, 4.492, 11.863], [4.164, 3.02, 8.515], [10.429, 4.604, 13.056], [1.726, 2.722, 18.662], [4.05, 3.232, 5.367], [1.788, 6.134, 9.843], [5.555, 2.891, 5.952], [8.988, 10.398, 11.646], [9.461, 0.794, 8.798], [3.743, 1.508, 8.924], [9.966, 0.881, 7.269], [4.585, 10.458, 13.257], [0.534, 10.145, 6.956], [2.902, 4.169, 6.1], [2.411, 9.718, 8.695], [5.908, 6.478, 10.072], [6.595, 4.036, 5.44], [4.72, 8.257, 11.754], [0.008, 2.388, 6.992], [9.94, 5.826, 17.127], [6.067, 6.144, 12.629], [3.658, 5.953, 11.564], [5.22, 10.428, 10.532], [0.559, 6.25, 8.807], [9.084, 4.483, 6.038], [1.334, 9.409, 11.988], [1.488, 8.949, 7.61], [4.837, 3.7, 9.853], [8.576, 0.774, 6.458], [6.12, 1.372, 5.777], [6.996, 5.216, 7.74], [7.029, 0.372, 6.713], [2.092, 6.339, 11.438], [2.605, 8.134, 6.724], [6.599, 0.377, 8.337], [6.583, 7.89, 6.267], [4.306, 4.007, 20.337], [3.182, 8.998, 21.0], [6.571, 5.53, 24.625], [1.652, 0.282, 22.819], [4.184, 7.241, 20.474], [2.763, 9.029, 23.1], [6.004, 0.218, 18.958], [9.429, 3.78, 22.62], [3.271, 0.353, 19.125], [7.284, 9.128, 19.229], [2.318, 5.546, 16.511], [9.394, 3.703, 20.545], [4.129, 2.032, 24.589], [2.347, 9.43, 18.029], [0.176, 0.278, 24.206], [4.182, 0.283, 22.625], [9.377, 2.031, 24.58], [2.766, 2.032, 23.109], [8.013, 5.529, 23.097], [9.376, 5.534, 24.576], [6.572, 9.025, 24.625], [5.38, 2.104, 20.635], [1.32, 2.03, 24.633], [5.428, 0.276, 24.21], [4.179, 3.779, 22.625], [0.307, 8.763, 20.971], [0.349, 1.858, 20.358], [6.898, 3.777, 22.818], [10.123, 6.958, 20.482], [5.426, 7.277, 24.203], [0.42, 9.734, 18.579], [5.427, 3.778, 24.21], [8.015, 2.029, 23.102], [5.67, 8.719, 20.436], [3.083, 5.562, 21.047], [1.649, 3.78, 22.819], [6.772, 9.685, 15.73], [8.2, 2.024, 21.034], [9.426, 7.278, 22.614], [6.899, 0.278, 22.815], [0.968, 6.981, 18.898], [8.623, 0.72, 15.786], [7.003, 1.937, 19.388], [0.174, 3.78, 24.208], [9.892, 10.403, 20.546], [2.763, 5.531, 23.103], [1.319, 5.532, 24.627], [9.431, 0.283, 22.618], [7.259, 4.648, 14.023], [4.177, 7.277, 22.619], [6.572, 2.026, 24.629], [4.577, 0.038, 20.528], [8.529, 0.36, 18.969], [2.69, 2.42, 20.847], [10.332, 7.846, 17.409], [5.514, 5.629, 20.087], [0.394, 4.882, 20.019], [3.618, 7.632, 18.518], [8.267, 3.515, 18.896], [0.174, 7.279, 24.2], [8.213, 9.254, 21.008], [1.646, 7.28, 22.808], [4.129, 9.028, 24.575], [8.013, 9.028, 23.095], [4.013, 6.19, 17.101], [8.5, 5.509, 20.912], [6.897, 7.279, 22.808], [1.321, 9.026, 24.625], [1.373, 4.822, 18.161], [9.378, 9.03, 24.57], [4.127, 5.532, 24.58], [1.977, 0.438, 16.649], [10.25, 1.172, 14.074], [5.629, 3.566, 16.968], [7.279, 5.623, 18.595], [9.628, 1.394, 11.338], [3.386, 4.713, 18.632], [9.541, 5.49, 14.148], [4.726, 7.608, 15.746], [6.499, 4.888, 12.931], [2.906, 9.478, 14.971], [6.486, 1.108, 14.45], [5.496, 2.631, 15.999], [8.823, 7.572, 19.029], [1.172, 5.48, 12.428], [10.452, 1.3, 17.513], [8.424, 4.89, 14.682], [0.321, 3.204, 13.65], [1.641, 2.312, 19.969], [0.067, 3.61, 16.956], [8.167, 9.958, 16.01], [8.498, 4.355, 15.943], [8.918, 8.953, 16.51], [1.526, 8.305, 16.495], [5.598, 3.106, 18.32], [6.355, 8.029, 17.74], [9.684, 4.573, 16.627], [3.775, 1.637, 17.339], [4.38, 9.881, 16.752]]}, "structure_after_r2SCAN": {"cell_angstrom": [10.5, 10.5, 30.0], "elements": "O O Si O O O O Si Si O O Si O O O Si O O Si Si Si O O Si O O O Si O O Si Si O O O O O Si Si O O O Si Si O O Si O O Si O O O O O O O O O Si O Si Si O O O O Si Si O O Si Hf O O O Hf Hf O O O Hf O Hf O Hf Hf O O Hf Hf O O O O Hf O O O O Hf Hf O Hf Hf O O O O O O O O O Hf Hf Hf Hf O O O O O Hf O O Hf O O O O Hf O O O Hf Hf O O O Hf O O O Ca B Ca O O O O B Ca Ca O O O Ca B O B O B O O O O O B Ca O", "tags": "100010111010110001101101111100110011101101010001000101011110010100001000112212121111212222222122211212122112112211121222122111111112122211221221111111111111111111111111111", "positions_angstrom": [[9.946, 3.322, 9.561], [0.514, 7.755, 8.166], [7.578, 5.099, 6.204], [5.448, 2.96, 7.558], [7.879, 10.017, 10.597], [6.96, 9.418, 5.987], [8.597, 0.01, 13.155], [9.137, 4.554, 10.282], [2.63, 0.529, 9.604], [1.35, 4.02, 5.62], [5.995, 4.893, 16.818], [0.034, 3.964, 6.604], [1.318, 1.435, 9.803], [10.449, 9.514, 11.306], [3.249, 5.728, 5.85], [6.077, 6.374, 8.458], [7.47, 6.648, 5.63], [9.703, 5.984, 9.731], [10.223, 1.777, 9.883], [3.808, 7.034, 6.614], [6.315, 3.446, 10.618], [6.187, 3.788, 12.201], [5.039, 7.69, 5.785], [5.906, 8.712, 16.486], [1.929, 7.857, 11.76], [7.551, 4.324, 10.044], [6.778, 1.91, 10.476], [5.153, 6.69, 11.475], [6.71, 7.757, 7.891], [0.316, 5.029, 7.796], [6.687, 0.393, 9.94], [4.518, 9.82, 11.794], [4.504, 6.445, 7.988], [2.979, 3.756, 7.691], [1.508, 9.982, 13.416], [2.842, 10.23, 11.133], [9.381, 4.41, 11.84], [4.164, 3.02, 8.515], [10.544, 4.518, 12.988], [2.115, 2.66, 18.545], [4.05, 3.232, 5.367], [1.838, 6.108, 9.773], [5.555, 2.891, 5.952], [9.063, 10.399, 11.657], [9.461, 0.794, 8.798], [3.743, 1.508, 8.924], [9.966, 0.881, 7.269], [4.702, 10.464, 13.213], [0.534, 10.145, 6.956], [2.902, 4.169, 6.1], [2.411, 9.718, 8.695], [5.952, 6.471, 10.068], [6.595, 4.036, 5.44], [4.763, 8.228, 11.776], [0.008, 2.388, 6.992], [10.243, 5.796, 16.999], [6.144, 6.132, 12.633], [3.729, 5.921, 11.517], [5.264, 10.346, 10.473], [0.559, 6.25, 8.807], [9.084, 4.483, 6.038], [1.415, 9.355, 11.983], [1.488, 8.949, 7.61], [4.866, 3.682, 9.854], [8.576, 0.774, 6.458], [6.12, 1.372, 5.777], [6.996, 5.216, 7.74], [7.029, 0.372, 6.713], [2.165, 6.292, 11.368], [2.605, 8.134, 6.724], [6.599, 0.377, 8.337], [6.583, 7.89, 6.267], [4.725, 3.949, 20.258], [3.615, 8.93, 20.931], [7.036, 5.459, 24.558], [2.116, 0.211, 22.752], [4.622, 7.181, 20.422], [3.228, 8.958, 23.034], [6.406, 0.162, 18.892], [9.893, 3.709, 22.553], [3.642, 0.284, 19.075], [7.699, 9.077, 19.176], [2.682, 5.496, 16.414], [9.812, 3.639, 20.48], [4.593, 1.961, 24.522], [2.74, 9.344, 17.984], [0.641, 0.207, 24.139], [4.646, 0.211, 22.558], [9.842, 1.96, 24.513], [3.23, 1.96, 23.043], [8.477, 5.458, 23.03], [9.84, 5.463, 24.509], [7.037, 8.954, 24.558], [5.806, 2.028, 20.594], [1.784, 1.959, 24.566], [5.892, 0.205, 24.143], [4.644, 3.708, 22.559], [0.753, 8.681, 20.892], [0.779, 1.78, 20.25], [7.363, 3.706, 22.751], [10.53, 6.892, 20.408], [5.891, 7.206, 24.136], [0.801, 9.646, 18.505], [5.891, 3.707, 24.144], [8.479, 1.958, 23.036], [6.098, 8.668, 20.38], [3.529, 5.5, 20.975], [2.114, 3.709, 22.752], [7.089, 9.628, 15.701], [8.638, 1.958, 20.963], [9.891, 7.207, 22.547], [7.364, 0.207, 22.748], [1.34, 6.891, 18.783], [8.896, 0.692, 15.784], [7.413, 1.874, 19.342], [0.639, 3.708, 24.141], [10.334, 10.319, 20.484], [3.227, 5.46, 23.036], [1.783, 5.461, 24.56], [9.895, 0.212, 22.551], [7.42, 4.663, 14.01], [4.642, 7.206, 22.552], [7.036, 1.955, 24.562], [4.988, -0.025, 20.456], [8.937, 0.305, 18.913], [3.111, 2.389, 20.726], [10.692, 7.804, 17.327], [5.932, 5.57, 19.991], [0.815, 4.8, 19.938], [4.005, 7.57, 18.463], [8.665, 3.458, 18.837], [0.638, 7.208, 24.133], [8.667, 9.171, 20.932], [2.11, 7.209, 22.741], [4.594, 8.956, 24.508], [8.477, 8.957, 23.028], [4.372, 6.122, 17.045], [8.936, 5.446, 20.841], [7.361, 7.208, 22.741], [1.785, 8.955, 24.558], [1.742, 4.776, 18.058], [9.843, 8.959, 24.504], [4.592, 5.461, 24.514], [2.322, 0.388, 16.595], [10.458, 1.094, 14.118], [5.974, 3.519, 16.954], [7.69, 5.58, 18.531], [9.638, 1.408, 11.322], [3.749, 4.661, 18.552], [9.718, 5.433, 14.08], [5.098, 7.536, 15.691], [6.613, 4.885, 12.948], [3.176, 9.477, 14.949], [6.754, 1.067, 14.52], [5.814, 2.58, 15.987], [9.223, 7.518, 18.95], [1.261, 5.387, 12.315], [10.832, 1.262, 17.531], [8.613, 4.842, 14.655], [0.463, 3.114, 13.544], [2.057, 2.257, 19.862], [0.383, 3.571, 16.86], [8.479, 9.907, 15.971], [8.764, 4.294, 15.899], [9.274, 8.908, 16.406], [1.904, 8.249, 16.426], [5.963, 3.058, 18.298], [6.728, 7.977, 17.697], [9.986, 4.528, 16.547], [4.078, 1.612, 17.319], [4.705, 9.799, 16.718]]}, "run_times": ["melt and quench of 2 cells with the learned potential PET-MAD, 64 runs (171 atoms): 2,069 to 6,524 s each on 4 vCPUs (AMD EPYC, Intel Xeon).", "r²SCAN relaxation, 128 runs (171 atoms): 123 to 849 s each on 16 vCPUs (AMD EPYC, Intel Xeon).", "HSE06 single point, 4 runs (171 atoms): 473 to 707 s each on 16 vCPUs (AMD EPYC)."]}